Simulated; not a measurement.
{"formula": "KAs4O6(N3)", "space_group": "P6/mmm", "property": "refractive index and optical absorption", "method": {"name": "r²SCAN by independent particles, moved to HSE06's gap, without excitons, local fields, phonons or spin–orbit coupling", "program": "dft", "known_error": "In our tests on 54 crystals with direct gaps over 1.2 eV, it missed the refractive index measured below the gap by 3% on average, while Abbe numbers were about a quarter too high, and absorption near the edge was often only half the measured."}, "notes": ["Local fields, which are strong in a molecule or a molecular ion, would lower the index most along its bonds, and can halve the birefringence.", "The remaining notes are on the crystal's structure and ground state.", "r²SCAN makes azides too stable beside N₂. So an azide can seem stable though the real one would release energy by giving off N₂.", "The gap in r²SCAN is typically 20 to 30% too narrow, by our tests."], "values": {"refractive_index_at_long_wavelengths": 1.88, "electronic_permittivity": 3.52, "refractive_index_at_589_nm": 1.92, "refractive_index_at_589_nm_by_polarisation": {"across c": 1.87, "along c": 2.02}, "birefringence_at_long_wavelengths": 0.123, "birefringence_at_589_nm": 0.146, "abbe_number": 25, "onset_of_direct_absorption_at_1_per_μm_eV": 4.56, "onset_above_band_gap_eV": 0.44, "onset_of_direct_absorption_at_10_per_μm_eV": 5.01, "direct_absorption_at_589_nm_per_μm": 0, "efficiency_of_an_ideal_solar_cell_0.5_μm_thick_by_direct_absorption_percent": 0.0}, "structure": {"cell": {"a": 5.237, "c": 9.551}, "sites": [["K", "1a", 0, 0, 0], ["As", "4h", "1/3", "2/3", 0.2714], ["O", "6i", 0.5, 0, 0.1698], ["N", "1b", 0, 0, 0.5], ["N", "2e", 0, 0, 0.3767]], "relaxed_in": "r²SCAN", "starting_structure": "a measured one from the Crystallography Open Database"}, "ground_state": {"method": "r²SCAN", "program": "dft", "energy_above_hull_meV_per_atom": 99, "magnetic_order": "none"}, "notes_on_the_results": {"notes": ["Every transition is moved up by 0.75 eV, which makes the least direct gap 4.45 eV, as in HSE06. The band gap in HSE06 is 4.12 eV, and without phonons nothing is absorbed between the two.", "The transition across r²SCAN's least direct gap, at M, is forbidden or nearly so: its Kane energy 2|p|²/m is under 0.01 eV. The first transition at that point whose mean Kane energy is 1 eV or more lies 0.60 eV higher.", "Some polarisation reaches 1 per μm at 4.53 eV, and at 5.40 eV all of them do, a spread of 0.87 eV. By axis, it is first reached at 5.40 eV across c and 4.53 eV along c.", "Up to 11 eV, the mean ε₂, smoothed, has peaks of 3.2 at 5.2 eV, 4.7 at 6.5 eV, 5.3 at 7.6 eV and 3.5 at 10.5 eV.", "The onsets share the error of HSE06's gap. In our tests on crystals other than halides to which it gave 4 to 6 eV, HSE06 missed 14 measured band gaps by 0.4 eV on average, nearly always too narrow, and 28 edges of absorption by as much, either way."]}, "run_times": {"this_property": ["HSE06 single point with band energies (14 atoms, 32 k-points, bands at 2 k-points): 15 s on 16 vCPUs (AMD EPYC).", "r²SCAN single point with independent-particle optics, 2 runs (14 atoms, 81 k-points): 13 s (1 k-point for the optics, 27 empty bands) and 3.3 min (47 empty bands) on 4 vCPUs (AMD EPYC).", "Together these used 18 vCPU-minutes."]}}